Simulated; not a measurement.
{"formula": "Ba3CaBi2O9", "space_group": "P-3m1", "property": "elastic stiffness", "method": {"name": "r²SCAN, from the stresses under strains of about 1% with the atoms relaxed, at 0 K", "program": "dft", "known_error": "In our tests of r²SCAN on semiconductors and insulators without moments, the bulk modulus was typically 6% from the measured one (167 crystals), and the shear modulus 4%, mostly too high (57)."}, "notes": ["The constants are the independent ones, in Voigt's notation, with x along a and y in the plane of a and b.", "The first three moduli are a polycrystal's, as Hill's means of Reuss's and Voigt's bounds, and they give the sound speeds and the Debye temperature. The hydrostatic bulk modulus is a single crystal's, in the limit of zero pressure. The minimum conductivity is Cahill's estimate of what vibrations alone would carry in the same solid fully disordered, at high temperature, and isn't the crystal's.", "An elastically stable crystal can still have unstable vibrations.", "The values leave out spin–orbit coupling."], "caution": "The crystal's structure or ground state is in some doubt; see the notes after the results.", "values": {"bulk_modulus_GPa": 111, "shear_modulus_GPa": 67.4, "young_modulus_GPa": 168, "poisson_ratio": 0.25, "elastically_stable": true, "elastic_constants_GPa": {"C11": 198, "C12": 63.1, "C13": 69.7, "C33": 194, "C44": 72.1, "C14": -10.6}, "density_g_per_cm3": 7.09, "hydrostatic_bulk_modulus_GPa": 111, "bulk_modulus_bounds_GPa": [111, 111], "shear_modulus_bounds_GPa": [66.7, 68.1], "universal_anisotropy_index": 0.11, "bulk_over_shear_modulus": 1.64, "young_moduli_along_x_y_z_GPa": [162, 162, 157], "linear_compressibilities_along_x_y_z_per_TPa": [3.04, 3.04, 2.98], "longitudinal_sound_speed_km_per_s": 5.32, "transverse_sound_speed_km_per_s": 3.08, "mean_sound_speed_km_per_s": 3.42, "debye_temperature_K": 406, "minimum_lattice_thermal_conductivity_W_per_m_K": 1.0}, "structure": {"cell": {"a": 6.065, "c": 7.454}, "sites": [["Ba", "1a", 0, 0, 0], ["Ba", "2d", "1/3", "2/3", 0.3392], ["Ca", "1b", 0, 0, 0.5], ["Bi", "2d", "1/3", "2/3", 0.8301], ["O", "3e", 0.5, 0, 0], ["O", "6i", 0.1716, 0.8284, 0.6794]], "relaxed_in": "r²SCAN", "starting_structure": "a calculated one from the Alexandria database"}, "ground_state": {"method": "r²SCAN", "program": "dft", "energy_above_hull_meV_per_atom": 7, "magnetic_order": "none"}, "notes_on_the_results": {"notes": ["The remaining notes are on the crystal's structure and ground state.", "The crystal lies 7 meV per atom above another structure of this formula, one from the Materials Project in space group Immm.", "At its size, the gap in r²SCAN is typically 20 to 40% too narrow, by our tests, and can be under half the real one."]}, "run_times": {"this_property": ["r²SCAN relaxation in a fixed cell for the elastic constants, 5 runs (15 atoms, 288 k-points): from 16 s (4 steps) to 35 s (5 steps) on 16 vCPUs, summing to 2.4 min.", "r²SCAN single point for the elastic constants (15 atoms, 288 k-points): 19 s on 4 vCPUs (AMD EPYC).", "Together these used 40 vCPU-minutes."]}}